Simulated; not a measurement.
{"formula": "C2H7N", "space_group": "P2_1/c", "property": "band gap", "method": {"name": "HSE06, without phonons or spin–orbit coupling, but for the values that name the coupling", "program": "dft", "known_error": "In our tests on crystals of molecules or rare-gas atoms, HSE06's gap was 2 to 4.6 eV narrower than our G₀W₀'s and 3.8 narrower than one measured band gap, though 0.3 above one edge of absorption."}, "notes": ["HSE06's band edges were sought on its k-mesh, at points where the ground state's bands lie at or near their edges, and where its own levels pointed to a narrower gap. So a place that symmetry doesn't fix is usually taken from those bands, and is only rough.", "Coordinates of k are in the reciprocal axes of the conventional cell."], "structure": {"cell": {"a": 8.744, "b": 5.023, "c": 7.135, "beta": 114.27}, "sites": [["C", "4e", 0.1958, 0.1213, 0.2832], ["C", "4e", 0.2357, 0.6225, 0.6843], ["H", "4e", 0.0676, 0.1911, 0.1946], ["H", "4e", 0.1477, 0.7165, 0.1727], ["H", "4e", 0.2096, 0.0758, 0.4391], ["H", "4e", 0.2166, 0.5745, 0.5266], ["H", "4e", 0.2814, 0.2157, 0.7922], ["H", "4e", 0.4304, 0.7558, 0.9418], ["H", "4e", 0.4879, 0.5746, 0.7927], ["N", "4e", 0.4073, 0.7233, 0.7917]], "relaxed_in": "r²SCAN+rVV10", "starting_structure": "a measured one from the Crystallography Open Database"}, "values": {"band_gap_eV": 6.75, "gap_type": "indirect, but nearly direct", "valence_top_at": "near k = (0.37, 0, −0.39)", "conduction_bottom_at": "Γ", "least_direct_gap_eV": 6.77, "least_direct_gap_at": "Γ", "band_gap_with_spin_orbit_eV": 6.75}, "ground_state": {"method": "r²SCAN+rVV10", "program": "dft", "energy_above_hull_meV_per_atom": 60, "band_gap_eV": 5.63, "magnetic_order": "none"}, "notes_on_the_results": {"notes": ["Spin–orbit coupling doesn't change the gap in r²SCAN on this structure, and so is taken not to change HSE06's.", "The remaining notes are on the crystal's structure and ground state.", "Its volume ends 11% smaller than in the measured structure from which it began. The calculation leaves out thermal and zero-point expansion."]}, "run_times": {"this_property": ["HSE06 single point with band energies (40 atoms, 24 k-points, bands at 5 k-points): 19 s on 16 vCPUs (AMD EPYC).", "r²SCAN single point (40 atoms, 36 k-points): 6 s on 4 vCPUs (Intel Xeon 6975P-C).", "r²SCAN single point (40 atoms, 150 k-points): 8 s on 16 vCPUs (AMD EPYC).", "r²SCAN single point with band energies, 2 runs (40 atoms, 36 k-points): 5 s (bands at 16 k-points) and 11 s (bands at 97 k-points) on 16 vCPUs.", "r²SCAN+SOC single point with band energies (40 atoms, 36 k-points, with a search for the band edges over many further k-points): 10 s on 16 vCPUs (Intel Xeon).", "Together these used 15 vCPU-minutes.", "Of these, the runs added for a study of the band edges with spin–orbit coupling (methods run: r²SCAN, r²SCAN+SOC) used 9.5 vCPU-minutes.", "A calculation may also rest on runs that weren't added for it."]}}